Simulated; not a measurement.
{"formula": "SrCl2", "space_group": "Fm-3m", "property": "the elastic constants, and the bulk, shear and Young's moduli", "method": {"name": "small strains, starting from the crystal as relaxed in PBEsol", "program": "our DFT code", "run_in": "PBEsol", "as_run": ["Our DFT code strained the relaxed crystal, in PBEsol."], "in_general": "The cell is strained slightly along each independent direction, its atoms are relaxed, and the elastic constants are read from the stresses, in the ground state's own method and magnetic order. The moduli are Hill's means for a dense polycrystal at 0 K. They say how a perfect crystal gives at first, and nothing of when it yields or breaks. Our DFT code, VASP or ABINIT gives the forces and stresses, and our own scripts fit the constants to them. Outside our DFT code they also relax the atoms, and they correct VASP's stress for its cutoff."}, "notes": ["Our DFT code strained the relaxed crystal, in PBEsol."], "structure": {"cell": {"a": 6.908}, "sites": [["Sr", "4a", 0, 0, 0], ["Cl", "8c", 0.25, 0.25, 0.25]], "relaxed_in": "PBEsol", "starting_structure": "a measured one from the Crystallography Open Database"}, "values": {"bulk_modulus_in_GPa": 38, "shear_modulus_in_GPa": 15, "Young's_modulus_in_GPa": 40}, "notes_on_the_results": {"notes": ["Elastic constants in GPa (atoms relaxed under strains of about 1%): C₁₁ = 73.3, C₁₂ = 20.6, C₄₄ = 10.2.", "A polycrystal, by Hill's mean: bulk modulus 38.2 GPa, shear modulus 15.1 GPa, Young's modulus 40.1 GPa, Poisson's ratio 0.33."]}, "run_times": {"this_calculation": ["Our DFT code, PBEsol relaxation in a fixed cell for the elastic constants, 2 runs (3 atoms, 6×6×6 k-mesh): 2 s (2 steps) and 6 s (3 steps) on 4 vCPUs (Intel Xeon)."]}}